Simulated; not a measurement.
{"formula": "Rb3NaBe2H8", "space_group": "P-3m1", "property": "elastic stiffness", "method": {"name": "r²SCAN, from the stresses under strains of about 1% with the atoms relaxed, at 0 K", "program": "dft", "known_error": "In our tests of r²SCAN on semiconductors and insulators without moments, the bulk modulus was typically 6% from the measured one (167 crystals), and the shear modulus 4%, mostly too high (57)."}, "notes": ["The constants are the independent ones, in Voigt's notation, with x along a and y in the plane of a and b.", "The first three moduli are a polycrystal's, as Hill's means of Reuss's and Voigt's bounds, and they give the sound speeds and the Debye temperature. The hydrostatic bulk modulus is a single crystal's, in the limit of zero pressure. The minimum conductivity is Cahill's estimate of what vibrations alone would carry in the same solid fully disordered, at high temperature, and isn't the crystal's.", "An elastically stable crystal can still have unstable vibrations.", "The remaining notes are on the crystal's structure and ground state.", "The gap in r²SCAN is typically 20 to 30% too narrow, by our tests."], "values": {"bulk_modulus_GPa": 21.1, "shear_modulus_GPa": 14.2, "young_modulus_GPa": 34.8, "poisson_ratio": 0.22, "elastically_stable": true, "elastic_constants_GPa": {"C11": 45.0, "C12": 13.9, "C13": 7.9, "C33": 41.2, "C44": 12.1, "C14": -2.9}, "density_g_per_cm3": 2.39, "hydrostatic_bulk_modulus_GPa": 21.0, "bulk_modulus_bounds_GPa": [21.0, 21.2], "shear_modulus_bounds_GPa": [13.7, 14.7], "universal_anisotropy_index": 0.36, "bulk_over_shear_modulus": 1.48, "young_moduli_along_x_y_z_GPa": [38.8, 38.8, 39.1], "linear_compressibilities_along_x_y_z_per_TPa": [14.5, 14.5, 18.7], "longitudinal_sound_speed_km_per_s": 4.09, "transverse_sound_speed_km_per_s": 2.44, "mean_sound_speed_km_per_s": 2.7, "debye_temperature_K": 325, "minimum_lattice_thermal_conductivity_W_per_m_K": 0.82}, "structure": {"cell": {"a": 5.675, "c": 7.598}, "sites": [["Rb", "1a", 0, 0, 0], ["Rb", "2d", "1/3", "2/3", 0.3023], ["Na", "1b", 0, 0, 0.5], ["Be", "2d", "1/3", "2/3", 0.7412], ["H", "2d", "1/3", "2/3", 0.9304], ["H", "6i", 0.1934, 0.8066, 0.6734]], "relaxed_in": "r²SCAN", "starting_structure": "a calculated one, made by putting other elements into a structure from the Materials Project or the Crystallography Open Database and relaxing it with the learned potential PET-OMat"}, "ground_state": {"method": "r²SCAN", "program": "dft", "energy_above_hull_meV_per_atom": 11, "magnetic_order": "none"}, "run_times": {"this_property": ["r²SCAN relaxation in a fixed cell for the elastic constants, 4 runs (14 atoms, 100 k-points): from 6 s to 18 s (both of those: 5 steps) on 16 vCPUs, summing to 43 s.", "r²SCAN relaxation in a fixed cell for the elastic constants (14 atoms, 100 k-points, 1 step): 14 s on 4 vCPUs (Intel Xeon).", "Together these used 12 vCPU-minutes."]}}